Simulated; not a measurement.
{"formula": "Sr3WO6", "space_group": "Cc", "property": "Raman spectrum", "method": {"name": "harmonic modes at Γ, from force constants, Born charges and Raman tensors by perturbation theory in r²SCAN, with Placzek's formula for a powder's areas at 532 nm and 300 K, off resonance", "program": "The DFT code, with our own scripts for the modes, their symmetries and their areas", "known_error": "In our tests on 40 insulators, half of 110 measured Raman lines were met within 1.4%, and nine in ten within 7%; none of those crystals had an imaginary mode at Γ."}, "notes": ["Strongest means of largest area. Widths aren't calculated, and a narrow line may stand taller.", "A mode whose frequency is imaginary or zero has no Raman strength.", "Only a few kinds of bond are examined in naming a mode's motion, so it may also stretch others.", "Polar modes are given at their transverse frequencies, with only the Raman area that is scattered within about 15 cm⁻¹ of those. Their longitudinal and oblique waves scatter at other frequencies, and are left out of the lines, the total and the shares.", "A negative frequency is an imaginary one.", "Stability away from Γ wasn't calculated.", "The values leave out spin–orbit coupling.", "The remaining notes are on the crystal's structure and ground state.", "In a wide-gap oxide of Ti, V, Nb, Ta, Mo or W, the gap in r²SCAN is typically 0 to 15% below the measured edge of absorption, by our tests."], "caution": "Some of these results are doubtful; see the notes after them.", "values": {"lines_allowed_by_symmetry": 177, "strongest_line_cm-1": null, "strongest_line_percent_of_area": null, "strongest_line_efficiency_1e-9_per_cm_per_sr": null, "total_efficiency_1e-9_per_cm_per_sr": null, "lines": [{"frequency_cm-1": -23, "symmetry": "A″", "area_percent_of_strongest": null, "kinetic_energy_and_motion": "Sr 61%, O 34%"}, {"frequency_cm-1": 35, "symmetry": "A″", "area_percent_of_strongest": null, "kinetic_energy_and_motion": "Sr 50%, O 42%"}, {"frequency_cm-1": 46, "symmetry": "A″", "area_percent_of_strongest": null, "kinetic_energy_and_motion": "Sr 72%, O 22%"}, {"frequency_cm-1": 48, "symmetry": "A′", "area_percent_of_strongest": null, "kinetic_energy_and_motion": "Sr 78%, O 18%"}, {"frequency_cm-1": 59, "symmetry": "A′", "area_percent_of_strongest": null, "kinetic_energy_and_motion": "Sr 85%"}, {"frequency_cm-1": 63, "symmetry": "A″", "area_percent_of_strongest": null, "kinetic_energy_and_motion": "Sr 79%"}, {"frequency_cm-1": 64, "symmetry": "A′", "area_percent_of_strongest": null, "kinetic_energy_and_motion": "Sr 76%"}, {"frequency_cm-1": 67, "symmetry": "A″", "area_percent_of_strongest": null, "kinetic_energy_and_motion": "Sr 79%"}, {"frequency_cm-1": 68, "symmetry": "A′", "area_percent_of_strongest": null, "kinetic_energy_and_motion": "Sr 68%, W 16%, O 15%"}, {"frequency_cm-1": 70, "symmetry": "A″", "area_percent_of_strongest": null, "kinetic_energy_and_motion": "Sr 58%, W 24%, O 18%"}, {"frequency_cm-1": 71, "symmetry": "A′", "area_percent_of_strongest": null, "kinetic_energy_and_motion": "Sr 75%, O 15%"}, {"frequency_cm-1": 76, "symmetry": "A″", "area_percent_of_strongest": null, "kinetic_energy_and_motion": "Sr 68%, W 16%, O 15%"}, {"frequency_cm-1": 77, "symmetry": "A′", "area_percent_of_strongest": null, "kinetic_energy_and_motion": "Sr 62%, W 24%"}, {"frequency_cm-1": 79, "symmetry": "A′", "area_percent_of_strongest": null, "kinetic_energy_and_motion": "Sr 76%"}, {"frequency_cm-1": 83, "symmetry": "A″", "area_percent_of_strongest": null, "kinetic_energy_and_motion": "Sr 70%, W 16%"}, {"frequency_cm-1": 85, "symmetry": "A′", "area_percent_of_strongest": null, "kinetic_energy_and_motion": "Sr 67%, W 23%"}, {"frequency_cm-1": 86, "symmetry": "A″", "area_percent_of_strongest": null, "kinetic_energy_and_motion": "Sr 70%, W 18%"}, {"frequency_cm-1": 89, "symmetry": "A″", "area_percent_of_strongest": null, "kinetic_energy_and_motion": "Sr 73%, W 18%"}, {"frequency_cm-1": 91, "symmetry": "A′", "area_percent_of_strongest": null, "kinetic_energy_and_motion": "Sr 61%, W 25%"}, {"frequency_cm-1": 93, "symmetry": "A″", "area_percent_of_strongest": null, "kinetic_energy_and_motion": "Sr 64%, W 21%"}, {"frequency_cm-1": 93, "symmetry": "A′", "area_percent_of_strongest": null, "kinetic_energy_and_motion": "Sr 41%, W 40%, O 18%"}, {"frequency_cm-1": 96, "symmetry": "A″", "area_percent_of_strongest": null, "kinetic_energy_and_motion": "Sr 71%, W 16%"}, {"frequency_cm-1": 99, "symmetry": "A′", "area_percent_of_strongest": null, "kinetic_energy_and_motion": "Sr 69%, W 19%"}, {"frequency_cm-1": 100, "symmetry": "A″", "area_percent_of_strongest": null, "kinetic_energy_and_motion": "Sr 61%, W 30%"}, {"frequency_cm-1": 101, "symmetry": "A′", "area_percent_of_strongest": null, "kinetic_energy_and_motion": "Sr 59%, W 31%"}, {"frequency_cm-1": 102, "symmetry": "A″", "area_percent_of_strongest": null, "kinetic_energy_and_motion": "Sr 59%, W 24%, O 17%"}, {"frequency_cm-1": 104, "symmetry": "A′", "area_percent_of_strongest": null, "kinetic_energy_and_motion": "Sr 62%, O 28%"}, {"frequency_cm-1": 104, "symmetry": "A″", "area_percent_of_strongest": null, "kinetic_energy_and_motion": "Sr 64%, W 25%"}, {"frequency_cm-1": 104, "symmetry": "A′", "area_percent_of_strongest": null, "kinetic_energy_and_motion": "Sr 72%, O 19%"}, {"frequency_cm-1": 106, "symmetry": "A″", "area_percent_of_strongest": null, "kinetic_energy_and_motion": "Sr 57%, O 22%, W 20%"}, {"frequency_cm-1": 107, "symmetry": "A″", "area_percent_of_strongest": null, "kinetic_energy_and_motion": "Sr 61%, W 24%, O 15%"}, {"frequency_cm-1": 109, "symmetry": "A′", "area_percent_of_strongest": null, "kinetic_energy_and_motion": "Sr 54%, W 35%"}, {"frequency_cm-1": 110, "symmetry": "A′", "area_percent_of_strongest": null, "kinetic_energy_and_motion": "W 43%, Sr 42%"}, {"frequency_cm-1": 110, "symmetry": "A″", "area_percent_of_strongest": null, "kinetic_energy_and_motion": "Sr 69%, O 19%"}, {"frequency_cm-1": 116, "symmetry": "A″", "area_percent_of_strongest": null, "kinetic_energy_and_motion": "Sr 59%, O 21%, W 20%"}, {"frequency_cm-1": 117, "symmetry": "A′", "area_percent_of_strongest": null, "kinetic_energy_and_motion": "Sr 82%"}, {"frequency_cm-1": 121, "symmetry": "A″", "area_percent_of_strongest": null, "kinetic_energy_and_motion": "Sr 52%, W 33%, O 15%"}, {"frequency_cm-1": 126, "symmetry": "A″", "area_percent_of_strongest": null, "kinetic_energy_and_motion": "Sr 46%, O 37%, W 16%"}, {"frequency_cm-1": 126, "symmetry": "A′", "area_percent_of_strongest": null, "kinetic_energy_and_motion": "Sr 54%, O 33%"}, {"frequency_cm-1": 127, "symmetry": "A′", "area_percent_of_strongest": null, "kinetic_energy_and_motion": "Sr 51%, W 24%, O 24%"}, {"frequency_cm-1": 129, "symmetry": "A′", "area_percent_of_strongest": null, "kinetic_energy_and_motion": "Sr 53%, O 24%, W 23%"}, {"frequency_cm-1": 132, "symmetry": "A″", "area_percent_of_strongest": null, "kinetic_energy_and_motion": "Sr 56%, W 31%"}, {"frequency_cm-1": 135, "symmetry": "A″", "area_percent_of_strongest": null, "kinetic_energy_and_motion": "Sr 72%"}, {"frequency_cm-1": 135, "symmetry": "A′", "area_percent_of_strongest": null, "kinetic_energy_and_motion": "Sr 60%, O 25%"}, {"frequency_cm-1": 136, "symmetry": "A′", "area_percent_of_strongest": null, "kinetic_energy_and_motion": "Sr 63%, O 19%, W 19%"}, {"frequency_cm-1": 141, "symmetry": "A′", "area_percent_of_strongest": null, "kinetic_energy_and_motion": "Sr 75%, O 18%"}, {"frequency_cm-1": 142, "symmetry": "A″", "area_percent_of_strongest": null, "kinetic_energy_and_motion": "Sr 60%, W 21%, O 18%"}, {"frequency_cm-1": 144, "symmetry": "A′", "area_percent_of_strongest": null, "kinetic_energy_and_motion": "Sr 55%, O 27%, W 18%"}, {"frequency_cm-1": 146, "symmetry": "A″", "area_percent_of_strongest": null, "kinetic_energy_and_motion": "Sr 60%, O 26%"}, {"frequency_cm-1": 149, "symmetry": "A′", "area_percent_of_strongest": null, "kinetic_energy_and_motion": "Sr 70%, O 17%"}, {"frequency_cm-1": 151, "symmetry": "A″", "area_percent_of_strongest": null, "kinetic_energy_and_motion": "Sr 44%, O 32%, W 24%"}, {"frequency_cm-1": 151, "symmetry": "A′", "area_percent_of_strongest": null, "kinetic_energy_and_motion": "Sr 71%, O 18%"}, {"frequency_cm-1": 154, "symmetry": "A″", "area_percent_of_strongest": null, "kinetic_energy_and_motion": "Sr 43%, O 29%, W 28%"}, {"frequency_cm-1": 155, "symmetry": "A′", "area_percent_of_strongest": null, "kinetic_energy_and_motion": "Sr 71%, O 16%"}, {"frequency_cm-1": 159, "symmetry": "A″", "area_percent_of_strongest": null, "kinetic_energy_and_motion": "Sr 61%, O 20%, W 19%"}, {"frequency_cm-1": 160, "symmetry": "A′", "area_percent_of_strongest": null, "kinetic_energy_and_motion": "O 42%, Sr 39%, W 18%"}, {"frequency_cm-1": 163, "symmetry": "A″", "area_percent_of_strongest": null, "kinetic_energy_and_motion": "Sr 52%, W 31%, O 17%"}, {"frequency_cm-1": 165, "symmetry": "A′", "area_percent_of_strongest": null, "kinetic_energy_and_motion": "Sr 54%, O 37%"}, {"frequency_cm-1": 166, "symmetry": "A″", "area_percent_of_strongest": null, "kinetic_energy_and_motion": "Sr 64%, O 20%, W 16%"}, {"frequency_cm-1": 170, "symmetry": "A″", "area_percent_of_strongest": null, "kinetic_energy_and_motion": "Sr 58%, O 32%"}, {"frequency_cm-1": 170, "symmetry": "A′", "area_percent_of_strongest": null, "kinetic_energy_and_motion": "Sr 52%, O 38%"}, {"frequency_cm-1": 174, "symmetry": "A′", "area_percent_of_strongest": null, "kinetic_energy_and_motion": "Sr 58%, O 35%"}, {"frequency_cm-1": 176, "symmetry": "A″", "area_percent_of_strongest": null, "kinetic_energy_and_motion": "Sr 60%, O 28%"}, {"frequency_cm-1": 183, "symmetry": "A″", "area_percent_of_strongest": null, "kinetic_energy_and_motion": "Sr 47%, O 45%"}, {"frequency_cm-1": 185, "symmetry": "A″", "area_percent_of_strongest": null, "kinetic_energy_and_motion": "Sr 54%, O 33%"}, {"frequency_cm-1": 186, "symmetry": "A′", "area_percent_of_strongest": null, "kinetic_energy_and_motion": "Sr 51%, O 38%"}, {"frequency_cm-1": 187, "symmetry": "A′", "area_percent_of_strongest": null, "kinetic_energy_and_motion": "Sr 54%, O 42%"}, {"frequency_cm-1": 188, "symmetry": "A″", "area_percent_of_strongest": null, "kinetic_energy_and_motion": "Sr 50%, O 48%"}, {"frequency_cm-1": 191, "symmetry": "A″", "area_percent_of_strongest": null, "kinetic_energy_and_motion": "O 54%, Sr 42%"}, {"frequency_cm-1": 192, "symmetry": "A′", "area_percent_of_strongest": null, "kinetic_energy_and_motion": "O 61%, Sr 36%"}, {"frequency_cm-1": 195, "symmetry": "A′", "area_percent_of_strongest": null, "kinetic_energy_and_motion": "O 64%, Sr 33%"}, {"frequency_cm-1": 196, "symmetry": "A″", "area_percent_of_strongest": null, "kinetic_energy_and_motion": "O 51%, Sr 47%"}, {"frequency_cm-1": 198, "symmetry": "A′", "area_percent_of_strongest": null, "kinetic_energy_and_motion": "Sr 67%, O 30%"}, {"frequency_cm-1": 200, "symmetry": "A′", "area_percent_of_strongest": null, "kinetic_energy_and_motion": "Sr 47%, O 47%"}, {"frequency_cm-1": 203, "symmetry": "A″", "area_percent_of_strongest": null, "kinetic_energy_and_motion": "O 54%, Sr 44%"}, {"frequency_cm-1": 203, "symmetry": "A′", "area_percent_of_strongest": null, "kinetic_energy_and_motion": "Sr 55%, O 42%"}, {"frequency_cm-1": 211, "symmetry": "A″", "area_percent_of_strongest": null, "kinetic_energy_and_motion": "O 56%, Sr 39%"}, {"frequency_cm-1": 211, "symmetry": "A′", "area_percent_of_strongest": null, "kinetic_energy_and_motion": "Sr 65%, O 30%"}, {"frequency_cm-1": 212, "symmetry": "A″", "area_percent_of_strongest": null, "kinetic_energy_and_motion": "Sr 62%, O 34%"}, {"frequency_cm-1": 215, "symmetry": "A′", "area_percent_of_strongest": null, "kinetic_energy_and_motion": "O 56%, Sr 39%"}, {"frequency_cm-1": 216, "symmetry": "A″", "area_percent_of_strongest": null, "kinetic_energy_and_motion": "Sr 54%, O 42%"}, {"frequency_cm-1": 218, "symmetry": "A″", "area_percent_of_strongest": null, "kinetic_energy_and_motion": "Sr 62%, O 37%"}, {"frequency_cm-1": 222, "symmetry": "A′", "area_percent_of_strongest": null, "kinetic_energy_and_motion": "O 62%, Sr 34%"}, {"frequency_cm-1": 226, "symmetry": "A″", "area_percent_of_strongest": null, "kinetic_energy_and_motion": "O 62%, Sr 33%"}, {"frequency_cm-1": 228, "symmetry": "A′", "area_percent_of_strongest": null, "kinetic_energy_and_motion": "O 50%, Sr 43%"}, {"frequency_cm-1": 230, "symmetry": "A″", "area_percent_of_strongest": null, "kinetic_energy_and_motion": "O 72%, Sr 25%"}, {"frequency_cm-1": 231, "symmetry": "A′", "area_percent_of_strongest": null, "kinetic_energy_and_motion": "O 83%; turns WO₆ groups"}, {"frequency_cm-1": 239, "symmetry": "A″", "area_percent_of_strongest": null, "kinetic_energy_and_motion": "O 84%"}, {"frequency_cm-1": 239, "symmetry": "A′", "area_percent_of_strongest": null, "kinetic_energy_and_motion": "O 84%"}, {"frequency_cm-1": 250, "symmetry": "A″", "area_percent_of_strongest": null, "kinetic_energy_and_motion": "O 87%; bends WO₆ groups"}, {"frequency_cm-1": 251, "symmetry": "A′", "area_percent_of_strongest": null, "kinetic_energy_and_motion": "O 79%; bends WO₆ groups"}, {"frequency_cm-1": 256, "symmetry": "A′", "area_percent_of_strongest": null, "kinetic_energy_and_motion": "O 77%, Sr 15%; bends WO₆ groups"}, {"frequency_cm-1": 258, "symmetry": "A″", "area_percent_of_strongest": null, "kinetic_energy_and_motion": "O 87%; bends WO₆ groups"}, {"frequency_cm-1": 259, "symmetry": "A′", "area_percent_of_strongest": null, "kinetic_energy_and_motion": "O 89%; bends WO₆ groups"}, {"frequency_cm-1": 265, "symmetry": "A′", "area_percent_of_strongest": null, "kinetic_energy_and_motion": "O 88%; bends WO₆ groups"}, {"frequency_cm-1": 266, "symmetry": "A″", "area_percent_of_strongest": null, "kinetic_energy_and_motion": "O 87%; bends WO₆ groups"}, {"frequency_cm-1": 271, "symmetry": "A″", "area_percent_of_strongest": null, "kinetic_energy_and_motion": "O 89%; bends WO₆ groups"}, {"frequency_cm-1": 277, "symmetry": "A′", "area_percent_of_strongest": null, "kinetic_energy_and_motion": "O 89%; bends WO₆ groups"}, {"frequency_cm-1": 277, "symmetry": "A″", "area_percent_of_strongest": null, "kinetic_energy_and_motion": "O 92%; bends WO₆ groups"}, {"frequency_cm-1": 278, "symmetry": "A′", "area_percent_of_strongest": null, "kinetic_energy_and_motion": "O 90%; bends WO₆ groups"}, {"frequency_cm-1": 291, "symmetry": "A″", "area_percent_of_strongest": null, "kinetic_energy_and_motion": "O 93%; bends WO₆ groups"}, {"frequency_cm-1": 297, "symmetry": "A′", "area_percent_of_strongest": null, "kinetic_energy_and_motion": "O 90%; bends WO₆ groups"}, {"frequency_cm-1": 298, "symmetry": "A″", "area_percent_of_strongest": null, "kinetic_energy_and_motion": "O 89%; bends WO₆ groups"}, {"frequency_cm-1": 300, "symmetry": "A″", "area_percent_of_strongest": null, "kinetic_energy_and_motion": "O 74%, W 23%; bends WO₆ groups"}, {"frequency_cm-1": 310, "symmetry": "A′", "area_percent_of_strongest": null, "kinetic_energy_and_motion": "O 73%, W 24%; bends WO₆ groups"}, {"frequency_cm-1": 312, "symmetry": "A″", "area_percent_of_strongest": null, "kinetic_energy_and_motion": "O 91%; bends WO₆ groups"}, {"frequency_cm-1": 318, "symmetry": "A′", "area_percent_of_strongest": null, "kinetic_energy_and_motion": "O 80%, W 19%; bends WO₆ groups"}, {"frequency_cm-1": 326, "symmetry": "A′", "area_percent_of_strongest": null, "kinetic_energy_and_motion": "O 77%, W 20%; bends WO₆ groups"}, {"frequency_cm-1": 330, "symmetry": "A′", "area_percent_of_strongest": null, "kinetic_energy_and_motion": "O 90%; bends WO₆ groups"}, {"frequency_cm-1": 334, "symmetry": "A″", "area_percent_of_strongest": null, "kinetic_energy_and_motion": "O 74%, W 22%; bends WO₆ groups"}, {"frequency_cm-1": 345, "symmetry": "A″", "area_percent_of_strongest": null, "kinetic_energy_and_motion": "O 77%, W 19%; bends WO₆ groups"}, {"frequency_cm-1": 351, "symmetry": "A′", "area_percent_of_strongest": null, "kinetic_energy_and_motion": "O 80%, W 16%; bends WO₆ groups"}, {"frequency_cm-1": 354, "symmetry": "A″", "area_percent_of_strongest": null, "kinetic_energy_and_motion": "O 81%, W 16%; bends WO₆ groups"}, {"frequency_cm-1": 358, "symmetry": "A″", "area_percent_of_strongest": null, "kinetic_energy_and_motion": "O 78%, W 17%; bends WO₆ groups"}, {"frequency_cm-1": 359, "symmetry": "A′", "area_percent_of_strongest": null, "kinetic_energy_and_motion": "O 83%; bends WO₆ groups"}, {"frequency_cm-1": 367, "symmetry": "A′", "area_percent_of_strongest": null, "kinetic_energy_and_motion": "O 83%; bends WO₆ groups"}, {"frequency_cm-1": 369, "symmetry": "A″", "area_percent_of_strongest": null, "kinetic_energy_and_motion": "O 85%; bends WO₆ groups"}, {"frequency_cm-1": 379, "symmetry": "A′", "area_percent_of_strongest": null, "kinetic_energy_and_motion": "O 87%; bends WO₆ groups"}, {"frequency_cm-1": 381, "symmetry": "A″", "area_percent_of_strongest": null, "kinetic_energy_and_motion": "O 88%; bends WO₆ groups"}, {"frequency_cm-1": 383, "symmetry": "A′", "area_percent_of_strongest": null, "kinetic_energy_and_motion": "O 89%; bends WO₆ groups"}, {"frequency_cm-1": 389, "symmetry": "A′", "area_percent_of_strongest": null, "kinetic_energy_and_motion": "O 90%; bends WO₆ groups"}, {"frequency_cm-1": 396, "symmetry": "A″", "area_percent_of_strongest": null, "kinetic_energy_and_motion": "O 89%; bends WO₆ groups"}, {"frequency_cm-1": 412, "symmetry": "A″", "area_percent_of_strongest": null, "kinetic_energy_and_motion": "O 98%; bends WO₆ groups"}, {"frequency_cm-1": 416, "symmetry": "A″", "area_percent_of_strongest": null, "kinetic_energy_and_motion": "O 98%; bends WO₆ groups"}, {"frequency_cm-1": 418, "symmetry": "A′", "area_percent_of_strongest": null, "kinetic_energy_and_motion": "O 99%; bends WO₆ groups"}, {"frequency_cm-1": 423, "symmetry": "A′", "area_percent_of_strongest": null, "kinetic_energy_and_motion": "O 98%; bends WO₆ groups"}, {"frequency_cm-1": 425, "symmetry": "A″", "area_percent_of_strongest": null, "kinetic_energy_and_motion": "O 98%; bends WO₆ groups"}, {"frequency_cm-1": 429, "symmetry": "A′", "area_percent_of_strongest": null, "kinetic_energy_and_motion": "O 99%; bends WO₆ groups"}, {"frequency_cm-1": 431, "symmetry": "A″", "area_percent_of_strongest": null, "kinetic_energy_and_motion": "O 98%; bends WO₆ groups"}, {"frequency_cm-1": 431, "symmetry": "A′", "area_percent_of_strongest": null, "kinetic_energy_and_motion": "O 99%; bends WO₆ groups"}, {"frequency_cm-1": 433, "symmetry": "A′", "area_percent_of_strongest": null, "kinetic_energy_and_motion": "O 98%; bends WO₆ groups"}, {"frequency_cm-1": 433, "symmetry": "A″", "area_percent_of_strongest": null, "kinetic_energy_and_motion": "O 95%; bends WO₆ groups"}, {"frequency_cm-1": 446, "symmetry": "A″", "area_percent_of_strongest": null, "kinetic_energy_and_motion": "O 98%; bends WO₆ groups"}, {"frequency_cm-1": 447, "symmetry": "A′", "area_percent_of_strongest": null, "kinetic_energy_and_motion": "O 98%; bends WO₆ groups"}, {"frequency_cm-1": 448, "symmetry": "A″", "area_percent_of_strongest": null, "kinetic_energy_and_motion": "O 97%; bends WO₆ groups"}, {"frequency_cm-1": 456, "symmetry": "A′", "area_percent_of_strongest": null, "kinetic_energy_and_motion": "O 96%; bends WO₆ groups"}, {"frequency_cm-1": 462, "symmetry": "A′", "area_percent_of_strongest": null, "kinetic_energy_and_motion": "O 96%; bends WO₆ groups"}, {"frequency_cm-1": 463, "symmetry": "A″", "area_percent_of_strongest": null, "kinetic_energy_and_motion": "O 96%; bends WO₆ groups"}, {"frequency_cm-1": 465, "symmetry": "A″", "area_percent_of_strongest": null, "kinetic_energy_and_motion": "O 97%; bends WO₆ groups"}, {"frequency_cm-1": 478, "symmetry": "A′", "area_percent_of_strongest": null, "kinetic_energy_and_motion": "O 98%; bends WO₆ groups"}, {"frequency_cm-1": 489, "symmetry": "A″", "area_percent_of_strongest": null, "kinetic_energy_and_motion": "O 97%; bends WO₆ groups"}, {"frequency_cm-1": 502, "symmetry": "A′", "area_percent_of_strongest": null, "kinetic_energy_and_motion": "O 99%; stretches W–O antisymmetrically"}, {"frequency_cm-1": 518, "symmetry": "A″", "area_percent_of_strongest": null, "kinetic_energy_and_motion": "O 97%; stretches W–O antisymmetrically"}, {"frequency_cm-1": 528, "symmetry": "A′", "area_percent_of_strongest": null, "kinetic_energy_and_motion": "O 96%; stretches W–O antisymmetrically"}, {"frequency_cm-1": 532, "symmetry": "A″", "area_percent_of_strongest": null, "kinetic_energy_and_motion": "O 96%; stretches W–O antisymmetrically"}, {"frequency_cm-1": 534, "symmetry": "A″", "area_percent_of_strongest": null, "kinetic_energy_and_motion": "O 96%; stretches W–O antisymmetrically"}, {"frequency_cm-1": 536, "symmetry": "A′", "area_percent_of_strongest": null, "kinetic_energy_and_motion": "O 97%; stretches W–O antisymmetrically"}, {"frequency_cm-1": 540, "symmetry": "A″", "area_percent_of_strongest": null, "kinetic_energy_and_motion": "O 97%; stretches W–O antisymmetrically"}, {"frequency_cm-1": 541, "symmetry": "A′", "area_percent_of_strongest": null, "kinetic_energy_and_motion": "O 98%; stretches W–O antisymmetrically"}, {"frequency_cm-1": 548, "symmetry": "A′", "area_percent_of_strongest": null, "kinetic_energy_and_motion": "O 97%; stretches W–O antisymmetrically"}, {"frequency_cm-1": 555, "symmetry": "A″", "area_percent_of_strongest": null, "kinetic_energy_and_motion": "O 98%; stretches W–O antisymmetrically"}, {"frequency_cm-1": 556, "symmetry": "A″", "area_percent_of_strongest": null, "kinetic_energy_and_motion": "O 98%; stretches W–O antisymmetrically"}, {"frequency_cm-1": 558, "symmetry": "A′", "area_percent_of_strongest": null, "kinetic_energy_and_motion": "O 98%; stretches W–O antisymmetrically"}, {"frequency_cm-1": 567, "symmetry": "A′", "area_percent_of_strongest": null, "kinetic_energy_and_motion": "O 97%; stretches W–O antisymmetrically"}, {"frequency_cm-1": 572, "symmetry": "A″", "area_percent_of_strongest": null, "kinetic_energy_and_motion": "O 96%; stretches W–O antisymmetrically"}, {"frequency_cm-1": 572, "symmetry": "A′", "area_percent_of_strongest": null, "kinetic_energy_and_motion": "O 96%; stretches W–O antisymmetrically"}, {"frequency_cm-1": 583, "symmetry": "A′", "area_percent_of_strongest": null, "kinetic_energy_and_motion": "O 99%; stretches W–O antisymmetrically"}, {"frequency_cm-1": 585, "symmetry": "A″", "area_percent_of_strongest": null, "kinetic_energy_and_motion": "O 96%; stretches W–O antisymmetrically"}, {"frequency_cm-1": 586, "symmetry": "A″", "area_percent_of_strongest": null, "kinetic_energy_and_motion": "O 97%; stretches W–O antisymmetrically"}, {"frequency_cm-1": 594, "symmetry": "A′", "area_percent_of_strongest": null, "kinetic_energy_and_motion": "O 98%; stretches W–O antisymmetrically"}, {"frequency_cm-1": 596, "symmetry": "A′", "area_percent_of_strongest": null, "kinetic_energy_and_motion": "O 95%; stretches W–O antisymmetrically"}, {"frequency_cm-1": 600, "symmetry": "A″", "area_percent_of_strongest": null, "kinetic_energy_and_motion": "O 98%; stretches W–O antisymmetrically"}, {"frequency_cm-1": 609, "symmetry": "A″", "area_percent_of_strongest": null, "kinetic_energy_and_motion": "O 97%; stretches W–O antisymmetrically"}, {"frequency_cm-1": 616, "symmetry": "A′", "area_percent_of_strongest": null, "kinetic_energy_and_motion": "O 95%; stretches W–O antisymmetrically"}, {"frequency_cm-1": 635, "symmetry": "A″", "area_percent_of_strongest": null, "kinetic_energy_and_motion": "O 97%; stretches W–O antisymmetrically"}, {"frequency_cm-1": 642, "symmetry": "A′", "area_percent_of_strongest": null, "kinetic_energy_and_motion": "O 94%; stretches W–O antisymmetrically"}, {"frequency_cm-1": 663, "symmetry": "A″", "area_percent_of_strongest": null, "kinetic_energy_and_motion": "O 95%; stretches W–O antisymmetrically"}, {"frequency_cm-1": 674, "symmetry": "A′", "area_percent_of_strongest": null, "kinetic_energy_and_motion": "O 96%; stretches W–O antisymmetrically"}, {"frequency_cm-1": 714, "symmetry": "A″", "area_percent_of_strongest": null, "kinetic_energy_and_motion": "O 94%; stretches W–O antisymmetrically"}, {"frequency_cm-1": 723, "symmetry": "A′", "area_percent_of_strongest": null, "kinetic_energy_and_motion": "O 96%; stretches W–O antisymmetrically"}, {"frequency_cm-1": 733, "symmetry": "A″", "area_percent_of_strongest": null, "kinetic_energy_and_motion": "O 93%; stretches W–O antisymmetrically"}, {"frequency_cm-1": 765, "symmetry": "A′", "area_percent_of_strongest": null, "kinetic_energy_and_motion": "O 100%; stretches W–O symmetrically"}, {"frequency_cm-1": 767, "symmetry": "A″", "area_percent_of_strongest": null, "kinetic_energy_and_motion": "O 99%; stretches W–O symmetrically"}, {"frequency_cm-1": 798, "symmetry": "A″", "area_percent_of_strongest": null, "kinetic_energy_and_motion": "O 99%; stretches W–O symmetrically"}, {"frequency_cm-1": 800, "symmetry": "A′", "area_percent_of_strongest": null, "kinetic_energy_and_motion": "O 100%; stretches W–O symmetrically"}, {"frequency_cm-1": 834, "symmetry": "A″", "area_percent_of_strongest": null, "kinetic_energy_and_motion": "O 99%; stretches W–O symmetrically"}, {"frequency_cm-1": 835, "symmetry": "A′", "area_percent_of_strongest": null, "kinetic_energy_and_motion": "O 100%; stretches W–O symmetrically"}], "optical_modes_by_where_symmetry_allows_them": {"Raman and infrared": "88A′ + 89A″"}, "mean_electronic_permittivity": 3.95}, "structure": {"cell": {"a": 10.074, "b": 17.693, "c": 10.182, "beta": 108.66}, "sites": [["Sr", "4a", 0, 0.0674, 0], ["Sr", "4a", 0.0606, 0.259, 0.8729], ["Sr", "4a", 0.0664, 0.1046, 0.3821], ["Sr", "4a", 0.1001, 0.4251, 0.4006], ["Sr", "4a", 0.3269, 0.4051, 0.124], ["Sr", "4a", 0.335, 0.2645, 0.6063], ["Sr", "4a", 0.3382, 0.0918, 0.1838], ["Sr", "4a", 0.4192, 0.223, 0.9697], ["Sr", "4a", 0.4344, 0.0756, 0.5438], ["W", "4a", 0.2027, 0.0846, 0.7504], ["W", "4a", 0.2052, 0.4179, 0.7557], ["W", "4a", 0.2107, 0.2542, 0.2606], ["O", "4a", 0.0429, 0.382, 0.6104], ["O", "4a", 0.049, 0.0235, 0.7591], ["O", "4a", 0.0768, 0.156, 0.6282], ["O", "4a", 0.0905, 0.4148, 0.8762], ["O", "4a", 0.0923, 0.1701, 0.1723], ["O", "4a", 0.1028, 0.3165, 0.1215], ["O", "4a", 0.1184, 0.2708, 0.393], ["O", "4a", 0.1503, 0.4805, 0.1982], ["O", "4a", 0.2006, 0.137, 0.9156], ["O", "4a", 0.2052, 0.0276, 0.5826], ["O", "4a", 0.2728, 0.316, 0.8165], ["O", "4a", 0.3098, 0.4119, 0.6287], ["O", "4a", 0.3197, 0.1755, 0.3923], ["O", "4a", 0.3421, 0.333, 0.3598], ["O", "4a", 0.3403, 0.0122, 0.8515], ["O", "4a", 0.3435, 0.2375, 0.1661], ["O", "4a", 0.3542, 0.4579, 0.9083], ["O", "4a", 0.3646, 0.1434, 0.7425]], "relaxed_in": "r²SCAN", "starting_structure": "a calculated one from the Materials Project"}, "ground_state": {"method": "r²SCAN", "program": "dft", "energy_above_hull_meV_per_atom": 0, "magnetic_order": "none"}, "notes_on_the_results": {"notes": ["Its lines under 50 cm⁻¹ aren't counted among the strongest, in the shares or in the efficiencies. They lie close to the laser's own line, and their areas go nearly as the inverse square of an unsure frequency. As calculated, and in percent of the strongest line above 50 cm⁻¹, those areas are 24 at 35, 4 at 46 and 14 at 48 cm⁻¹.", "By the unsettled areas, the line of largest area above 50 cm⁻¹, at 835 cm⁻¹ and of symmetry A′, has an efficiency of 78.9 × 10⁻⁹ per cm and steradian, and 14% of the area of all the transverse lines above 50 cm⁻¹. Together, they have 545 × 10⁻⁹ per cm and steradian.", "The line at 800 cm⁻¹ is 65% as strong as the strongest, so the calculation's error could make them change places.", "No strongest line or area counts as a value, since the structure is unstable as calculated.", "In the vibration at 835 cm⁻¹, with the largest move of an atom taken as 0.1 Å, the first-order changes of length include 0.00 to +0.10 Å for W–O (1.85 to 2.00 Å long, and changing most at 1.85) and −0.09 to 0.00 Å for Sr–O (2.37 to 2.84 Å long, and changing most at 2.51).", "For the three strongest lines above 50 cm⁻¹ by the unsettled areas, the sites with at least 15% of the kinetic energy are: O6 (30%), O7 (21%) and O16 (20%) in the A′ line at 835 cm⁻¹; O1 (19%), O17 (19%), O8 (18%) and O12 (16%) in the A′ line at 800 cm⁻¹; O15 (24%), O2 (20%), O18 (16%) and O9 (15%) in the A′ line at 765 cm⁻¹. An element's sites are numbered in the structure's order.", "An imaginary frequency means that in r²SCAN the crystal would distort along that vibration. Moving the atoms along the vibration at 23i cm⁻¹ would lower the space group to P1."]}, "run_times": {"this_property": ["r²SCAN DFPT Γ-point phonons, permittivity and Born charges with their ground state (60 atoms, 18 k-points, further k-points of its own for the field's response): 22 min on 16 vCPUs (Intel Xeon).", "r²SCAN DFPT Raman tensors and χ⁽²⁾ with their ground state (60 atoms, 2×2×2 k-mesh, further k-points of its own for the field's response): 8.7 min on 16 vCPUs (AMD EPYC).", "Together these used 8.3 vCPU-hours."]}}